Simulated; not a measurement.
{"formula": "UIBrF", "space_group": "R3m", "property": "one free layer's structure and bands, and the energy to peel it off the crystal", "method": {"name": "r²SCAN+rVV10, with HSE06 for the gap that is marked so", "program": "dft", "known_error": "Layers with moments or a Hubbard U are all but untested against measurement, and in our tests of r²SCAN+rVV10 on others its exfoliation energies lay within the wide scatter of measurements for three crystals and 35% under the one measurement for a fourth, the gaps of 11 monolayers were on average a fifth narrower than tunnelling spectra give on a substrate (which itself narrows them), and the ionisation energies of three dichalcogenides were within 0.15 eV of the usual values on a substrate, so that with the narrow gaps their affinities came out 0.4 to 0.6 eV too large, while wide-gap BN's ionisation energy was 1.5 eV too small. Those tests were all without HSE06."}, "notes": ["Here k is in the reciprocal vectors of the layer's cell.", "The f electrons may fill other orbitals in each run in HSE06 or with spin–orbit coupling, which isn't checked, so those gaps are less sure.", "The layer's other figures leave out spin–orbit coupling.", "The free layer keeps the order of spins that it has within the crystal, and no other was tried.", "The crystal's spins or orbitals distort it. The bulk structure given here averages that out, but the layer keeps it, and its strain and contacts are counted from the distorted crystal.", "The shortest contact between the crystal's layers is I–Br.", "The layer was relaxed with about 14 Å of vacuum between its images, keeping its symmetry, and wasn't tested for distortions or unstable vibrations. Its cell is converged to about 0.3% by its stress, with any steps made between relaxations in fixed cells.", "The space group and the ground state are the bulk crystal's, as are the sizes of the errors in the later notes, though their warnings about the method hold for the layer too.", "The remaining notes are on the crystal's structure and ground state.", "A partly filled 5f shell has several states in r²SCAN, and a calculation can end in one that is up to 0.1 eV per atom above the lowest, with another gap and another ranking of the magnetic orders.", "The ground state's moments on uranium are the spins alone, without the orbital moments that spin–orbit coupling brings. The real moments on uranium, and their order, may be quite different, or they may vanish.", "r²SCAN puts the filled 5f levels of uranium too high and the empty ones too low, so the real gap may be much wider than r²SCAN's, as it was by 1.5 to 2 eV in our tests of three dioxides.", "With spin–orbit coupling a gap in r²SCAN+rVV10 is usually too narrow, so it needn't be nearer the real one than the gap without.", "r²SCAN+rVV10 can choose the wrong magnetic order, or give one to a crystal that really has none."], "caution": "Some of these results are doubtful; see the notes after them.", "structure": {"free_layer": {"layer_group_in_its_standard_setting": "cm11", "cell": {"a": 4.21, "b": 4.21, "gamma": 119.79}, "columns": ["element", "x", "y", "height_Å", "moment_within_its_sphere_μB"], "atoms": [["U", 0.0024, 0.9976, 0.148, 2.5], ["I", 0.6653, 0.3347, -2.073, -0.02], ["Br", 0.6668, 0.3332, 2.073, -0.02], ["F", 0.3321, 0.6679, 0.17, 0.01]], "relaxed_in": "r²SCAN+rVV10"}, "bulk_crystal": {"cell": {"a": 4.215, "c": 22.156}, "sites": [["U", "3a", 0, 0, 0], ["I", "3a", 0, 0, 0.4334], ["Br", "3a", 0, 0, 0.2466], ["F", "3a", 0, 0, 0.6656]], "relaxed_in": "r²SCAN+rVV10", "starting_structure": "a calculated one from the Alexandria database"}}, "values": {"exfoliation_energy_meV_per_Å2": 12.7, "exfoliation_energy_meV_per_atom": 49, "layer_band_gap_eV": 1.04, "layer_gap_is_direct": null, "layer_least_direct_gap_within_one_spin_eV": 1.06, "layer_least_direct_gap_at": "Γ", "layer_band_gap_hse06_eV": 2.26, "layer_band_gap_with_spin_orbit_eV": 0.88, "layer_ionisation_energy_eV": 4.65, "layer_electron_affinity_eV": 3.62, "layer_magnetic_order": "ferromagnetic", "layer_net_moment_μB_per_formula_unit": 3.0, "layer_thickness_between_outermost_nuclei_Å": 4.15, "layer_strain_when_freed_percent": 0.0, "layer_spacing_in_the_crystal_Å": 7.39, "shortest_contact_between_layers_Å": 4.06}, "ground_state": {"method": "r²SCAN+rVV10", "program": "dft", "energy_above_hull_meV_per_atom": 0, "magnetic_order": "ferromagnetic", "kind_of_order_is_decided_in_this_method": false}, "notes_on_the_results": {"notes": ["Those differ slightly, which adds to the error of any difference between the runs, and can by itself fail a check.", "The layer's gap comes out indirect, with its valence top at k = (0.5, −0.5) and its conduction bottom at Γ, but by under 0.1 eV, too little for the method to settle.", "In HSE06, by the DFT code, at the same positions and without spin–orbit coupling, the layer's gap is 2.26 eV. The crystal's gap in HSE06 is 2.17 eV.", "In the DFT code's r²SCAN+rVV10, the layer's gap is 0.88 eV with spin–orbit coupling and 1.04 eV without. The run with the coupling was started with the spins along the layer's normal.", "The layer keeps about the crystal's gap, which suggests that its f electrons fill the same orbitals. If they don't, the exfoliation energy may be far off.", "The remaining notes are on the crystal's structure and ground state.", "The magnetic order is undecided, since the lowest states are too close to rank with confidence.", "A distortion to a lower symmetry strains the crystal by up to 0.2% and shifts atoms by up to 0.02 Å, which is averaged out in the structure that is given."]}, "run_times": {"this_property": ["r²SCAN+rVV10 single point, 5 runs (4 atoms, spin-polarised): from 2.0 min (36 k-points, cell with vacuum) to 5.7 min (320 k-points) on 4 vCPUs, summing to 20 min.", "r²SCAN+rVV10 relaxation in a fixed cell, with its SCF unconverged, 3 runs (4 atoms, 64 k-points, spin-polarised, cell with vacuum): from 54 s to 92 s (3 steps) on 16 vCPUs (AMD EPYC), summing to 3.5 min.", "r²SCAN+rVV10 relaxation in a fixed cell, 3 runs (4 atoms, 64 k-points, spin-polarised, cell with vacuum, 5 steps): 2.3 to 2.6 min each on 16 vCPUs (Intel Xeon), summing to 7.5 min.", "r²SCAN+rVV10 single point (4 atoms, 320 k-points, spin-polarised): 34 s on 16 vCPUs (Intel Xeon).", "r²SCAN+rVV10 single point with band energies, 2 runs (4 atoms, 36 k-points, bands at 70 k-points, spin-polarised, cell with vacuum): 1.7 to 1.9 min each on 16 vCPUs (Intel Xeon).", "r²SCAN+rVV10 single point with band energies, 3 runs (4 atoms, spin-polarised, cell with vacuum): from 2.4 min to 3.6 min (both of those: 36 k-points, bands at 44 k-points) on 4 vCPUs (AMD EPYC), summing to 8.9 min.", "HSE06 single point with band energies, 4 runs (4 atoms, spin-polarised): from 5.0 min (64 k-points, bands at 6 k-points) to 9.9 min (30 k-points, bands at 5 k-points) on 16 vCPUs, summing to 28 min.", "PBEsol+U single point, 4 runs (4 atoms, spin-polarised): from 4 s (24 k-points) to 37 s (12 k-points, cell with vacuum) on 4 vCPUs (AMD EPYC), summing to 70 s.", "PBEsol+U search for the lowest filling of the orbitals, 2 runs (4 atoms, spin-polarised, light settings): 20 s (24 k-points) and 31 s (12 k-points, cell with vacuum) on 4 vCPUs (AMD EPYC).", "r²SCAN+rVV10+SOC single point with band energies (4 atoms, 25 k-points, bands at 11 k-points, cell with vacuum): 9.2 min on 4 vCPUs (AMD EPYC).", "r²SCAN+rVV10+SOC single point with band energies (4 atoms, 25 k-points, with a search for the band edges over many further k-points, cell with vacuum): 5.2 min on 16 vCPUs (Intel Xeon).", "Together these used 16 vCPU-hours."]}}